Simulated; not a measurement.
{"formula": "CaFe2SiC", "space_group": "Cmcm", "property": "Bader charges", "method": {"name": "r²SCAN, with Bader's analysis of the density", "program": "our DFT code", "known_error": "In our tests on over 100 crystals, our DFT code's and VASP's mean charges of an element differed by 0.01 e in the median, and by about 0.3 e at most, in perchlorates, where our DFT code's match a calculation with all the electrons."}, "notes": ["A Bader charge is not an oxidation state: in a salt it's usually smaller, and in an alloy it also counts how the atoms share the space.", "Our own script averages the atoms' charges, and gives any maximum of the density on a bond between two like atoms of a non-metal or metalloid to those atoms.", "Electrons between the atoms, as in an electride, count as an atom's unless the density has a maximum there.", "The remaining notes are on the crystal's structure and ground state.", "r²SCAN puts the magnetic metals Cr, Fe and Co too low in energy beside many of their compounds, so one that has been made can seem unstable, most of all where that element is among its competing phases.", "r²SCAN can give a metal moments that are too large, or that the real one lacks, and can choose the wrong order."], "structure": {"cell": {"a": 3.679, "b": 10.471, "c": 7.027}, "sites": [["Ca", "4c", 0, 0.4564, 0.25], ["Fe", "8f", 0, 0.1667, 0.0556], ["Si", "4c", 0, 0.7328, 0.25], ["C", "4a", 0, 0, 0]], "relaxed_in": "r²SCAN", "starting_structure": "a calculated one, made by putting other elements into a structure from the Materials Project or the Crystallography Open Database and relaxing it with the learned potential PET-OMat"}, "values": {"mean_charges_e": {"Ca": 1.39, "Fe": 0.16, "Si": -0.48, "C": -1.23}, "mean_basin_volumes_Å3": {"Ca": 11.6, "Fe": 12.7, "Si": 16.9, "C": 13.8}}, "ground_state": {"method": "r²SCAN", "program": "our DFT code", "energy_above_hull_meV_per_atom": 140, "magnetic_order": "antiferromagnetic"}, "run_times": {"this_property": ["Our DFT code, r²SCAN single point with Bader charges (20 atoms, 400 k-points, spin-polarised): 75 s on 16 vCPUs (AMD EPYC)."]}}